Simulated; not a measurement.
{"formula": "CuMgO2", "space_group": "I4_1/amd", "property": "lattice thermal conductivity", "of": {"temperature_K": 600}, "method": {"name": "the phonons' Boltzmann equation with three-phonon, four-phonon and isotope scattering but none by spins, and wave-like tunnelling between branches, on forces from r²SCAN", "program": "The DFT code, phono3py 4.13 and FourPhonon 1.3, with our own scripts for the force constants", "known_error": "In our test of r²SCAN near 300 K on 44 crystals that are bonded in three dimensions, it lay typically 13% above single crystals' measured values and 50% above polycrystals', and one in ten was off by a factor of 2. None of those was a metal or a magnet, or held hydrogen."}, "notes": ["The crystal is taken as perfectly ordered, and any mixing of its elements on one kind of site, as in a solid solution, would usually lower the conductivity, and greatly if their masses differ widely.", "The conductivity is a mean over directions, for the perfect lattice as it is at 0 K, whether or not that survives to this temperature.", "The force constants were fitted to the forces in 68 randomly displaced supercells, with Born charges found by perturbation theory with PBEsol+U, on the crystal as relaxed in that, with a U of 7 eV on Cu.", "The forces are those of the antiferromagnetic state that was calculated, at 0 K. Heat that the spins carry is left out, and so is their scattering of phonons. That scattering would lower the lattice's part, above all where the spins are disordered. In our test at 300 K, MnF₂, MnO and MnTe, and NiO and Fe₂O₃ with a U, came out at 0.7 to 1.4 times their measured conductivities, but Cr₂O₃ at 3.4 times.", "The strongest bonds set the cubic forces' share, which says little of a loosely held atom.", "The carriers' medians are weighted by the heat that each mode carries, and that of the free path needn't be the product of the other two. These medians follow whichever modes still carry the heat, so more scattering can raise them.", "The carriers' speed along a direction is only its part that way, and the figures that name no direction are of the mean.", "Branches are counted from the lowest at each wavevector.", "The phonons' mesh has 490 wavevectors, and a listed mode's share of the heat is that of all its equivalent wavevectors together. The modes nearest Γ also stand for the longer waves that the mesh misses, so their shares, and those of the lowest frequencies, depend on the mesh.", "Tunnelling between branches is in the conductivity, and is left out of the shares of the heat and of the medians.", "The heat capacity and the diffusivity too are the vibrations' alone.", "Wavevectors q are in the reciprocal axes of the conventional cell.", "The remaining notes are on the crystal's structure and ground state.", "r²SCAN can choose the wrong magnetic order, or give one to a crystal that really has none."], "caution": "The crystal's structure or ground state is in some doubt; see the notes after the results.", "structure": {"origin_choice": 2, "cell": {"a": 5.673, "c": 9.656}, "sites": [["Cu", "8c", 0, 0, 0], ["Mg", "8d", 0, 0, 0.5], ["O", "16h", 0, 0.0132, 0.7201]], "relaxed_in": "r²SCAN", "starting_structure": "a calculated one from the Alexandria database"}, "values": {"conductivity_W_per_m_K": 8.2, "conductivity_by_axis_W_per_m_K": {"a": 10, "b": 10, "c": 3.9}, "isotopically_pure_conductivity_W_per_m_K": 8.3, "conductivity_in_100_nm_grains_W_per_m_K": 6.1, "conductivity_by_axis_within_one_100_nm_grain_W_per_m_K": {"a": 7.7, "b": 7.7, "c": 2.9}, "frequency_below_which_heat_is_carried_in_100_nm_grains_cm-1": {"50%": 118, "90%": 370}, "percent_of_heat_by_the_lowest_three_branches_in_100_nm_grains": 52, "lattice_thermal_diffusivity_mm2_per_s": 2.1, "isochoric_heat_capacity_MJ_per_m3_K": 3.99, "heat_carriers": {"median_free_path_nm": 24, "median_speed_km_per_s": 3.6, "median_lifetime_ps": 6.2, "percent_of_heat_capacity_that_carries_half_the_heat": 0.8}, "heat_carriers_along_the_best_direction": {"median_speed_km_per_s": 3.0, "median_lifetime_ps": 6.1, "percent_of_heat_capacity_that_carries_half_the_heat": 0.49}, "heat_carriers_along_the_worst_direction": {"median_speed_km_per_s": 2.4, "median_lifetime_ps": 7.0, "percent_of_heat_capacity_that_carries_half_the_heat": 0.29}, "frequency_below_which_heat_is_carried_cm-1": {"50%": 93, "90%": 291}, "percent_of_heat_by_frequency_cm-1": {"0 to 50": 13, "50 to 100": 44, "100 to 150": 14, "150 to 200": 11, "200 to 250": 5, "250 to 300": 3, "300 to 350": 2, "350 to 400": 2, "400 to 450": 3, "over 450": 3}, "percent_of_heat_by_branch": {"1": 23, "2": 23, "3": 18, "4": 1, "5": 5, "6": 5, "7 to 48": 25}, "modes_that_carry_the_most_heat": [{"branch": 3, "at": "q = (1/7, 0, 1/5)", "equivalent_wavevectors": 8, "frequency_cm-1": 81, "speed_km_per_s": 7.8, "lifetime_ps": 11, "percent_of_heat": 6.1}, {"branch": 2, "at": "q = (1/7, 1/7, 1/5)", "equivalent_wavevectors": 8, "frequency_cm-1": 67, "speed_km_per_s": 4.9, "lifetime_ps": 28, "percent_of_heat": 5.9}, {"branch": 3, "at": "q = (1/7, 0, 0)", "equivalent_wavevectors": 4, "frequency_cm-1": 73, "speed_km_per_s": 8.4, "lifetime_ps": 14, "percent_of_heat": 5.8}, {"branch": 2, "at": "q = (1/7, 1/7, 0)", "equivalent_wavevectors": 4, "frequency_cm-1": 62, "speed_km_per_s": 5.1, "lifetime_ps": 41, "percent_of_heat": 5.2}, {"branch": 1, "at": "q = (1/7, 0, 0)", "equivalent_wavevectors": 4, "frequency_cm-1": 31, "speed_km_per_s": 3.7, "lifetime_ps": 41, "percent_of_heat": 3.3}, {"branch": 2, "at": "q = (1/7, 1/7, 2/5)", "equivalent_wavevectors": 8, "frequency_cm-1": 79, "speed_km_per_s": 4.5, "lifetime_ps": 15, "percent_of_heat": 2.1}, {"branch": 3, "at": "q = (1/7, 0, 2/5)", "equivalent_wavevectors": 8, "frequency_cm-1": 98, "speed_km_per_s": 6.0, "lifetime_ps": 6.9, "percent_of_heat": 1.9}, {"branch": 1, "at": "q = (1/7, 0, 1/5)", "equivalent_wavevectors": 8, "frequency_cm-1": 41, "speed_km_per_s": 3.6, "lifetime_ps": 13, "percent_of_heat": 1.6}], "heat_capacity_weighted_anharmonic_linewidth_percent_of_frequency": 3.1, "cubic_forces_at_classical_thermal_displacements_percent_of_harmonic": 24, "four_phonon_percent_of_heat_carrying_phonons_scattering": 10, "tunnelling_percent_of_conductivity": 12}, "ground_state": {"method": "r²SCAN", "program": "dft", "energy_above_hull_meV_per_atom": 56, "magnetic_order": "antiferromagnetic"}, "notes_on_the_results": {"notes": ["The conductivity would be 11% higher without four-phonon scattering, and unchanged in the relaxation-time approximation.", "Our own correction for the longest sound waves, which phono3py's mesh samples poorly, gives 12% of the conductivity.", "The grains' walls are taken to scatter every phonon. The conductivity in grains includes 0.95 W/(m K) of tunnelling, which was calculated again with the walls' scattering added to the modes' widths. The values by axis within one grain include tunnelling.", "Tunnelling isn't calculated again for the mean values without four-phonon scattering and with one isotope of each element, but is held at 0.94 W/(m K).", "By the fitted force constants, the lowest optical mode at Γ is 118 cm⁻¹, with 91% of its kinetic energy on Cu; and the lowest mode of the waves that double the cell, at the zone-boundary point q = (0, 0, 1), is 96 cm⁻¹, moving the atoms mostly perpendicular to c, with 71% of its kinetic energy on Cu, 18% on O and 11% on Mg. A mode can be low because its atoms are heavy, so these shares needn't show which atom is held most loosely.", "A separate calculation of its harmonic spectrum, by frozen waves, found no imaginary mode at its own wavevectors.", "The remaining notes are on the crystal's structure and ground state.", "Another structure of this formula, one from the Materials Project in space group Cmme, lies 18 meV per atom below the crystal.", "Without a U, the gap in r²SCAN of a compound with moments on an open d shell can be several times too narrow."]}, "run_times": {"this_property": ["Drawing of randomly displaced supercells: 2 s on 4 vCPUs (Intel Xeon).", "r²SCAN single point, 72 runs (spin-polarised): from 12 s (48 atoms, 12 k-points) to 55 s (80 atoms, 12 k-points) on 16 vCPUs, summing to 29 min.", "PBEsol+U single point, 5 runs (16 atoms, spin-polarised): from 6 s (32 k-points, light settings) to 19 s (245 k-points) on 4 vCPUs (AMD EPYC), summing to 52 s.", "PBEsol+U search for the lowest filling of the orbitals, 2 runs (16 atoms, 16 k-points, spin-polarised, light settings): 5 to 8 s each on 4 vCPUs (AMD EPYC).", "PBEsol+U relaxation (16 atoms, 75 k-points, spin-polarised, 6 steps): 21 s on 4 vCPUs (AMD EPYC).", "PBEsol+U single point with band energies, 2 runs (16 atoms, 245 k-points, spin-polarised): 8 s (bands at 29 k-points) and 11 s (bands at 78 k-points) on 16 vCPUs (AMD EPYC).", "PBEsol+U single point with band energies (16 atoms, 245 k-points, bands at 20 k-points, spin-polarised): 16 s on 4 vCPUs (AMD EPYC).", "PBEsol+U DFPT permittivity and Born charges with their ground state (16 atoms, 5×5×5 k-mesh, further k-points of its own for the field's response, spin-polarised): 25 s on 16 vCPUs (AMD EPYC).", "phono3py and FourPhonon, phonon Boltzmann transport with three-phonon scattering and randomly sampled four-phonon processes, after a fit of force constants to given forces (16 atoms, 490 three-phonon q-points): 4.2 min on 16 vCPUs (AMD EPYC).", "Together these used 9.1 vCPU-hours."]}}